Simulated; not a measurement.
{"formula": "Sr2RhSi3", "space_group": "Fmmm", "property": "relaxed structure and formation energy", "method": {"name": "r²SCAN", "program": "dft", "known_error": "On alloys and other crystals with few anions or none in our tests, it missed measured formation enthalpies by 0.05 eV per atom and volumes by 1.5% on average. Its competing phases and elements may have used any of our builds. Put on one zero, their energies agreed within 0.13 meV per atom in nine of ten, but about one magnetic run in fifty ended in another state."}, "notes": ["A learned potential took the relaxation's first steps, and DFT finished it. No distortion of lower symmetry was looked for, except any that an order of spins or orbitals brings, so the crystal may be unstable against one.", "The hull is built from a list of measured and predicted phases of these elements, in the same method. Most of those were relaxed by a learned potential and then loosely by DFT, which in a few left the potential's cell as it was.", "In our tests the cohesive energies of 22 transition metals missed by 0.4 eV per atom on average, and a compound carries its elements' errors in proportion.", "The states at the Fermi level are averaged over about 0.1 eV.", "A label such as Sr1 counts that element's sites, in the structure's order.", "The formation energy is relative to fcc Sr (ferromagnetic in r²SCAN, unlike the real metal; the moments lower that metal by about 8 meV per Sr atom), fcc Rh and diamond Si.", "Our list of phases has no other structure of this formula, so none was compared."], "structure": {"cell": {"a": 8.242, "b": 9.419, "c": 14.272}, "sites": [["Sr", "8f", 0.25, 0.25, 0.25], ["Sr", "8h", 0, 0.2466, 0], ["Rh", "8i", 0, 0, 0.1665], ["Si", "8i", 0, 0, 0.3299], ["Si", "16n", 0.2454, 0, 0.0851]], "relaxed_in": "r²SCAN", "before_relaxation": {"source": "a calculated one from the Alexandria database", "space_group": "Fmmm", "cell": {"a": 8.273, "b": 9.388, "c": 14.367}, "sites": [["Sr", "8f", 0.25, 0.25, 0.25], ["Sr", "8h", 0, 0.2466, 0], ["Rh", "8i", 0, 0, 0.167], ["Si", "8i", 0, 0, 0.331], ["Si", "16n", 0.2463, 0, 0.0845]]}}, "values": {"formation_energy_eV_per_atom": -0.643, "energy_above_hull_meV_per_atom": 55, "cohesive_energy_eV_per_atom": 4.48, "band_gap_eV": 0.0, "states_at_fermi_level_per_eV_per_atom": 0.5, "unenhanced_sommerfeld_coefficient_mJ_per_K2_per_mol_of_atoms": 1.19, "density_g_per_cm3": 4.35, "volume_Å3_per_atom": 23.08, "magnetic_order": "none", "dimensions_of_bonding": 3, "is_polar": false, "nearest_neighbours_Å": {"Rh–Si": 2.33, "Sr–Si": 3.31}, "neighbours": {"Sr1": "8 Si at 3.33 Å, 4 Rh at 3.35 Å and 6 Sr at 4.12 Å", "Sr2": "10 Si (4 at 3.31 and 6 at 3.40 Å), 2 Rh at 3.32 Å and 6 Sr at 4.12 Å", "Rh": "3 Si at 2.33 Å and 6 Sr (2 at 3.32 and 4 at 3.35 Å)", "Si1": "1 Rh at 2.33 Å, 2 Si at 2.42 Å and 6 Sr (4 at 3.33 and 2 at 3.40 Å)", "Si2": "1 Rh at 2.33 Å, 2 Si at 2.42 and 2.43 Å and 6 Sr (2 at 3.31, 2 at 3.33 and 2 at 3.40 Å)"}, "lowest_mixture_of_other_formulas": [{"formula": "SrRh2Si2", "space_group": "I4/mmm", "share_of_atoms": 0.417, "formation_energy_eV_per_atom": -0.983, "structure_is_by_analogy": true}, {"formula": "SrSi", "space_group": "Cmcm", "share_of_atoms": 0.333, "formation_energy_eV_per_atom": -0.547, "structure_is_from": "the Materials Project"}, {"formula": "SrSi2", "space_group": "P4_132", "share_of_atoms": 0.25, "formation_energy_eV_per_atom": -0.424, "structure_is_from": "the Materials Project"}], "energy_above_that_mixture_meV_per_atom": 55}, "notes_on_the_results": {"notes": ["No lower state came from starting with parallel or opposed spins."]}, "run_times": {"relaxation_and_ground_state": ["The learned potential PET-MAD, first guess at the structure, which DFT may not use (12 atoms): 21 s on 4 vCPUs (AMD EPYC).", "r²SCAN single point, 5 runs (12 atoms): from 9 s (128 k-points, light settings) to 32 s (128 k-points, spin-polarised, light settings) on 4 vCPUs (AMD EPYC), summing to 91 s.", "r²SCAN single point, 5 runs: from 11 s (12 atoms, 360 k-points) to 14 s (24 atoms, 64 k-points, spin-polarised, light settings) on 16 vCPUs (AMD EPYC), summing to 66 s.", "r²SCAN relaxation, 2 runs (12 atoms, 5 steps): 11 s (144 k-points) and 15 s (360 k-points) on 16 vCPUs (AMD EPYC).", "r²SCAN single point with band energies (12 atoms, 189 k-points, bands at 136 k-points): 14 s on 16 vCPUs (AMD EPYC).", "Together these used 36 vCPU-minutes."]}}